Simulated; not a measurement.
{"formula": "Rh4Pd5Si4", "space_group": "I4/m", "property": "orbital make-up of the electronic states", "method": {"name": "r²SCAN, with Löwdin's projections of the states", "program": "our DFT code", "known_error": "In our tests on 61 crystals, our DFT code and VASP agreed within 0.05 eV on a centre and 1 point on a share nine times in ten, but another choice of orbitals often changes a share by 10 to 60% of itself, and typically moves a centre by 0.1 eV, or by 0.3 for an early metal's d and 0.7 for a metal's p."}, "notes": ["Our DFT code projects the states on free atoms' orbitals, made orthogonal by Löwdin's method, and our own script averages over energy, so counts and shares are approximate.", "A shell's centre is the mean energy of the middle 80% of its filled states, over all its element's atoms, and its marks are the means around their 10% and 90% points. Its count includes its share of the bonds, so a formally empty shell has one too.", "Energies are from the Fermi level, and states are counted down to −12 eV, or −17 for Si 3p. A shell may have gaps between its marks, so its centre is a mean and needn't be a level. Weight in a distant band can pull a mark far out, and the centre too.", "Densities of states are of both spins, and are converged to about 5%, except beside narrow peaks and in dips. Those at the Fermi level are averaged over about 0.1 eV, so beside a steep edge they take in its tail.", "The rest of the states lies in shells that aren't named, such as most elements' outer s, or in no orbital, as between the atoms. Most metals' empty p shells aren't projected on, so their neighbours' counts and shares take in part of that weight."], "structure": {"cell": {"a": 9.649, "c": 3.866}, "sites": [["Rh", "8h", 0.1107, 0.401, 0], ["Pd", "2a", 0, 0, 0], ["Pd", "8h", 0.3133, 0.6157, 0], ["Si", "8h", 0.0839, 0.7513, 0]], "relaxed_in": "r²SCAN", "starting_structure": "a calculated one from the Alexandria database"}, "values": {"filled_shells": {"Rh 4d": {"electrons_per_atom": 8.4, "centre_eV": -2.81, "lower_mark_eV": -5.5, "upper_mark_eV": -0.7}, "Pd 4d": {"electrons_per_atom": 9.3, "centre_eV": -3.49, "lower_mark_eV": -5.6, "upper_mark_eV": -1.5}, "Si 3p": {"electrons_per_atom": 2.6, "centre_eV": -4.59, "lower_mark_eV": -6.5, "upper_mark_eV": -1.2}}, "states_at_the_fermi_level_per_eV_per_atom": 0.54, "mean_states_per_eV_per_atom_in_ranges_from_the_fermi_level": {"−1.5 to 0 eV": 0.78, "−0.3 to 0 eV": 0.59, "0 to 0.3 eV": 0.45, "0 to 1.5 eV": 0.33}, "shares_at_the_fermi_level_percent": {"Rh 4d": 49, "Pd 4d": 21, "Si 3p": 18, "the rest": 11}, "states_at_the_fermi_level_per_eV_per_atom_of_its_element": {"Rh 4d": 0.86, "Pd 4d": 0.3, "Si 3p": 0.32}}, "ground_state": {"method": "r²SCAN", "program": "our DFT code", "energy_above_hull_meV_per_atom": 98, "magnetic_order": "none"}, "notes_on_the_results": {"notes": ["Within 1.5 eV of the Fermi level the density of states, per eV and atom and averaged over about 0.1 eV, is highest (0.98) at −0.85 eV. Within 1.5 eV of the Fermi level it is lowest (0.19) at +0.90 eV."]}, "run_times": {"this_property": ["Our DFT code, r²SCAN single point with density of states (13 atoms, 10×10×10 k-mesh, 18×18×18 k-mesh for the density of states): 3.4 min on 16 vCPUs (Intel Xeon)."]}}